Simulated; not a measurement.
{"formula": "BaZrO3", "space_group": "Pm-3m", "property": "barrier to an ion's migration", "of": {"ion": "Ba", "charge": 2, "mechanism": "interstitial", "path": "the easiest"}, "method": {"name": "r²SCAN in a supercell, on paths from nudged elastic bands in the learned potential PET-MAD", "program": "The DFT code, with UPET 0.3.1 and ASE 3.30 for the paths", "known_error": "For insulators' own interstitials we have compared only four barriers with measurements, and plain r²SCAN was 0.2 to 0.4 eV too low for F in three fluorites, and 0.06 for Ag in AgBr."}, "notes": ["The barrier is the least energy, above the lowest form of one isolated interstitial, at which the hops that were found join into an endless path. The energy to make the interstitial, its binding to other defects, and zero-point motion are left out.", "The supercell has 80 atoms and repeats every 11.9 Å, with the crystal's lattice held. The interstitial is made by adding Ba²⁺, against a uniform background charge, so no polaron goes with it.", "The potential's own values, the hops' lengths and the size corrections come from structures that the learned potential PET-MAD relaxed and DFT didn't. The potential was trained on r²SCAN, and has no notion of charge.", "Each energy has its own size correction, for the strain between the defect and its periodic copies, which the potential finds in a cell of 320 atoms.", "Fixed settings of the search for hops, unless a run says otherwise: BFGS relaxes the defect's forms to 0.015 eV/Å or for 150 steps, whichever comes first. A band starts with 5 to 9 images between its ends, and has springs of 1 eV/Å² and the improved tangent. FIRE moves it to 0.3 eV/Å or for 25 steps, and then, with its top image climbing and looser limits for the others, to 0.04 eV/Å or for 80 steps. A band that passes a resting place is split there. A top image that hasn't settled is then moved on its own, by BFGS. A hop is given up if its ends relax to other places, if over 0.12 eV/Å is left on its top image, or if an atom jumps over 2.2 Å between images. In a larger cell BFGS relaxes each form and saddle to 0.01 eV/Å or for 110 steps, with a saddle kept from moving along its band. Any band still running 120 minutes into the search is stopped, and so is any relaxation at 180 minutes.", "Fixed settings of DFT's correction of a hop: it takes up to 10 quasi-Newton steps, which start from the potential's force constants and move no atom over 0.2 Å. They end once the next is predicted to change the energy by under 0.02 eV, or 0.06 after the last that is allowed, and that change is added. A saddle whose first forces reach 0.15 eV/Å (rms) is also tested by a step off it, if any step is left.", "The remaining notes are on the crystal's structure and ground state.", "The gap in r²SCAN is typically 20 to 30% too narrow, by our tests."], "caution": "Some of these results are doubtful; see the notes after them.", "structure": {"cell": {"a": 4.205}, "sites": [["Ba", "1a", 0, 0, 0], ["Zr", "1b", 0.5, 0.5, 0.5], ["O", "3c", 0, 0.5, 0.5]], "relaxed_in": "r²SCAN", "starting_structure": "a measured one from the Crystallography Open Database"}, "values": {"barrier_eV": 0.87, "path_crosses_the_crystal": "along ⟨100⟩, or along a like direction in a separate row", "hops_calculated_in_DFT": [{"between": "two like forms of the interstitial", "atoms_move_by_Å": [1.47, 1.37, 1.37], "saddle_above_the_lowest_form_eV": 0.87}], "neighbours_of_the_ion_that_moves_farthest": {"at_the_limiting_saddle": "4 O at 2.34 to 2.50 Å and 3 Zr at 2.81 to 3.18 Å", "nearest_other_atom_there": "Ba at 2.92 Å", "nearest_O_there_had_they_not_moved": "1.77 to 2.48 Å"}, "size_correction_in_the_barrier_eV": 0.11, "by_the_learned_potential_alone": {"barrier_eV": 0.73, "energies_along_the_limiting_hop_without_size_correction_eV": [0.0, 0.15, 0.46, 0.61, 0.44, 0.13, 0.0], "limiting_hop_bows_by_Å": 0.3}}, "ground_state": {"method": "r²SCAN", "program": "dft", "energy_above_hull_meV_per_atom": 0, "magnetic_order": "none"}, "notes_on_the_results": {"notes": ["As the potential relaxes it, without DFT, the interstitial is a pair of Ba atoms 2.74 Å apart, in place of one on a site of Ba.", "On the potential's interstitial and saddle, r²SCAN found forces of 0.09 eV/Å (rms). Relaxing them in r²SCAN moved atoms by up to 0.14 Å. That took 1 step for the interstitial and 1 step for the saddle.", "Joining hops into one network in all three directions takes 1.41 eV, by a calculation that rests partly on structures which only the potential relaxed.", "In the supercell the potential has 0.61 eV for the saddle that limits its own easiest path, and on the same structures, with no atom moved, a second potential, PET-OMat, has 0.58 eV.", "The search follows a limited number of forms and hops, and can miss a lower path. Of 3 candidate hops, 2 were followed to a saddle."]}, "run_times": {"this_property": ["The learned potential PET-MAD, relaxations and nudged elastic bands for an interstitial's hops (81 atoms, at least 2 paths, minima and saddles relaxed again with 321 atoms): 4.3 min on 16 vCPUs (Intel Xeon).", "The learned potential PET-MAD, finite-difference Hessian to precondition DFT's steps, 2 runs (81 atoms): 72 to 75 s each on 4 vCPUs (Intel Xeon).", "r²SCAN single point, 4 runs (81 atoms, 1 k-point, charged cell): 18 to 54 s each on 4 vCPUs, summing to 2.4 min.", "Together these used 89 vCPU-minutes."]}}